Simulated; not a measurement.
{"series": "Added F atoms in amorphous In–Ga–Zn oxide (In:Ga:Zn = 1:1:2)", "what_changes": "the site", "about": "These values are gathered from the members' own records, and the series may have further members that aren't given here. A pair of members is compared in the methods that have both. The methods disagree on it if two put it in opposite orders, each by more than any stated margin, and it's otherwise too close to tell if one is within that margin. Signs are counted likewise. A percentage is null where the mean size is within the margin. Agreement between methods doesn't show that they're right.", "quantities": [{"quantity": "the formation energy at charge −1, in eV", "methods_and_checks": ["Plane-wave PAW DFT in our DFT code, in periodic amorphous cells of about 72 metal atoms that a learned potential quenched and r²SCAN relaxed. r²SCAN found the structures, and the hybrids are single points there. DD-PBE0 has 1/ε∞ of exact exchange, and HISS is a double range-separated hybrid. Each site is an O that was chosen at random, apart from its cell's others. \"HSE06, relaxed\" is no single point, but has each structure converged again in HSE06. At each charge DFT relaxed starting structures about the site. Where a first round of those gave a form of the wanted sort, with an even number of electrons, a learned potential proposed more. The lowest form of that sort was taken, which needn't be the lowest in the cell. Where hops were searched, it then settled, step by step, into any lower minimum that it reaches with its charge kept, either over less than 0.2 eV or, if that minimum is no hop away, by a way no higher than its lowest hop. The film wasn't annealed about it. Only the ion F⁻ was searched, between the film's atoms or in the place of an O that it pushes out. The first starts lay within about 3.5 Å of the chosen O, and were followed wherever they relaxed to. A formation energy has the Fermi level at the same method's conduction edge, counts F from ½F₂ at rest, and has Kumagai and Oba's correction for a charge's images. A site that has no such form, as one that traps nothing, has no value. At 30 sites of ten such defects in three compositions, r²SCAN's search was repeated with up to twice the starts and other random shakes. Of their 55 forms, 51 kept their energy within 0.05 eV. The other four differed by 0.3 to 0.5 eV (20 to 35% of r²SCAN's mean gap), two each way, so a search can miss a lower form. In cells four times as large, relaxed again in r²SCAN at the lower cutoff and with no new search, 55 formation energies moved by 0.13 eV, and 39 levels by 0.12 (root mean squares; both about 9% of that gap). Those of charged added O, of two holes and of two trapped electrons moved by up to 0.5. At the same structures, 16 r²SCAN levels differed in VASP by 0.04 eV, and 47 formation energies by 0.08 (root mean squares; 3 and 6% of that gap). No energy or level of this defect in an amorphous film was compared with a measurement, so those and their trends with composition are unchecked. In crystals, the enthalpies of making ZnF₂ and GaF₃ from their metals' oxides and F₂, with O₂ given off, were compared with measured ones, at 298 K and with r²SCAN's harmonic modes. HSE06's were 2.5% off (0.05 eV for each F; a root mean square), within our bar of 0.2 eV, r²SCAN's and DD-PBE0's 3%, and HISS's 6%. HSE06's gap of amorphous InGaZnO₄ is 21% under measured ones, and DD-PBE0's and HISS's are 8 to 9% over."], "members": [{"member": "cell 1, site 132", "note": "Its own metals are InGa.", "r²SCAN": -2.79, "HSE06": -2.76, "DD-PBE0": -3.2, "HISS": -3.25, "HSE06, relaxed": -2.79}, {"member": "cell 1, site 73", "note": "Its own metals are In2Zn. A form of it settled lower while its hops were searched.", "r²SCAN": -3.47, "HSE06": -3.44, "DD-PBE0": -3.89, "HISS": -3.99, "HSE06, relaxed": -3.47}, {"member": "cell 2, site 115", "note": "Its own metals are InZn3. A form of it settled lower while its hops were searched.", "r²SCAN": -3.17, "HSE06": -3.13, "DD-PBE0": -3.58, "HISS": -3.68, "HSE06, relaxed": -3.14}, {"member": "cell 2, site 126", "note": "Its own metals are InZn2.", "r²SCAN": -3.46, "HSE06": -3.5, "DD-PBE0": -3.98, "HISS": -4.24, "HSE06, relaxed": -3.52}, {"member": "cell 3, site 109", "note": "Its own metals are In3Zn. A form of it settled lower while its hops were searched.", "r²SCAN": -2.71, "HSE06": -2.64, "DD-PBE0": -3.13, "HISS": -3.35, "HSE06, relaxed": -2.67}, {"member": "cell 3, site 120", "note": "Its own metals are GaZn2. A form of it settled lower while its hops were searched.", "r²SCAN": -2.87, "HSE06": -2.89, "DD-PBE0": -3.37, "HISS": -3.58, "HSE06, relaxed": -2.91}, {"member": "cell 4, site 107", "note": "Its own metals are In2Zn.", "r²SCAN": -3.26, "HSE06": -3.16, "DD-PBE0": -3.62, "HISS": -3.71, "HSE06, relaxed": -3.19}, {"member": "cell 4, site 136", "note": "Its own metals are InZn2."}, {"member": "cell 5, site 159", "note": "Its own metals are InZn.", "r²SCAN": -3.18, "HSE06": -3.14, "DD-PBE0": -3.59, "HISS": -3.71, "HSE06, relaxed": -3.17}, {"member": "cell 5, site 81", "note": "Its own metals are In2Zn.", "r²SCAN": -3.37, "HSE06": -3.38, "DD-PBE0": -3.84, "HISS": -4.01, "HSE06, relaxed": -3.4}, {"member": "cell 6, site 116", "note": "Its own metals are InZn2.", "r²SCAN": -3.08, "HSE06": -3.04, "DD-PBE0": -3.5, "HISS": -3.65, "HSE06, relaxed": -3.07}, {"member": "cell 6, site 156", "note": "Its own metals are InZn. A form of it settled lower while its hops were searched.", "r²SCAN": -3.55, "HSE06": -3.56, "DD-PBE0": -4.02, "HISS": -4.22, "HSE06, relaxed": -3.59}, {"member": "cell 7, site 108", "note": "Its own metals are In2.", "r²SCAN": -3.45, "HSE06": -3.44, "DD-PBE0": -3.92, "HISS": -4.13, "HSE06, relaxed": -3.46}, {"member": "cell 7, site 139", "note": "Its own metals are In2.", "r²SCAN": -3.45, "HSE06": -3.44, "DD-PBE0": -3.92, "HISS": -4.13, "HSE06, relaxed": -3.46}, {"member": "cell 8, site 133", "note": "Its own metals are In2Ga.", "r²SCAN": -3.15, "HSE06": -3.13, "DD-PBE0": -3.59, "HISS": -3.73, "HSE06, relaxed": -3.16}, {"member": "cell 8, site 79", "note": "Its own metals are InGa. A form of it settled lower while its hops were searched.", "r²SCAN": -3.32, "HSE06": -3.23, "DD-PBE0": -3.68, "HSE06, relaxed": -3.27}]}, {"quantity": "the barrier of the lowest hop found at charge −1 (F moves to another place), in eV", "methods_and_checks": ["Plane-wave PAW DFT in our DFT code, in periodic amorphous cells of about 72 metal atoms that a learned potential quenched and r²SCAN relaxed. r²SCAN found the structures, and the hybrids are single points there. DD-PBE0 has 1/ε∞ of exact exchange, and HISS is a double range-separated hybrid. Each site is an O that was chosen at random, apart from its cell's others. \"HSE06, relaxed\" is no single point, but has each structure converged again in HSE06. At each charge DFT relaxed starting structures about the site. Where a first round of those gave a form of the wanted sort, with an even number of electrons, a learned potential proposed more. The lowest form of that sort was taken, which needn't be the lowest in the cell. Where hops were searched, it then settled, step by step, into any lower minimum that it reaches with its charge kept, either over less than 0.2 eV or, if that minimum is no hop away, by a way no higher than its lowest hop. The film wasn't annealed about it. Only the ion F⁻ was searched, between the film's atoms or in the place of an O that it pushes out. The first starts lay within about 3.5 Å of the chosen O, and were followed wherever they relaxed to. A hop moves the defect by over 1.5 Å, or changes which anions are bonded to each other. It keeps its charge all the way, and in r²SCAN has a barrier back of at least 0.15 eV. Ways on which the charge leaves for a band weren't aimed at, and don't count. A move of under 2.5 Å counts only if the ion both loses a metal and gains one. Changing places with an O was hardly searched. A hop may only cross the void that it's in, and leaving that can take several times as much, so the lowest doesn't show how mobile it is. A hop's barrier is r²SCAN's highest saddle over the start, with no zero-point energy or correction for images. Where it has several, those within 0.1 eV of that one were tested too, and some lower ones, as where its prefactor is large. Its rate adds the waiting time over any of them that lengthens the wait by a quarter or more in some method. An untested one may still be the slowest. A rate is along that one way, and counts no time in any minimum but the start. A hop's end may fall further. A single hop may be undone, so these aren't the activation energies of diffusion. A hop is a site's lowest of its sort in r²SCAN, even where the defect would sooner ionise. A site has no value where none of that sort was converged, and may have none where its search suggests a lower one, so those that have one needn't be typical. Nor has it one in a method in which the hop is shallow, with a filled level at its start or a counted saddle over the conduction edge or within 0.3 eV of it. Of a site's hops that end with the same sort of bonds among anions, only the lowest counts, and none does where a lower way was left unjoined. At 14 sites of seven such defects in two compositions, r²SCAN's search was repeated with about twice the starts and paths. Two, of F and Cl in an O's place, found lower starts and hadn't ended. Of the others' 14 lowest barriers, eight stayed within 0.05 eV, and six fell, by 3 to 23%, so a lower hop is often missed. Converged again in cells four times as large, in r²SCAN at the lower cutoff, 13 barriers moved by 0.06 eV (root mean square; 4% of their mean), and one of them by about 20%. Another, which moves 26 atoms, didn't converge there. At the same structures, 94 r²SCAN barriers, none of them O₂'s, differed in VASP by 0.05 eV (root mean square; 4% of their mean), and the oxide ion's by 9%. Against the RPA at the same structures, 131 barriers of F, Cl, N₂ and the oxide ion differed by 8% in r²SCAN, 4% in HSE06, 5% in DD-PBE0 and 14% in HISS (root mean squares, over their mean of 1.3 eV). These defects' prefactors weren't tested, and nor was the harmonic approximation. We know of no measured barrier or rate that is surely this defect's, so these values are unchecked."], "members": [{"member": "cell 1, site 132", "note": "Its own metals are InGa.", "r²SCAN": 0.2, "HSE06": 0.23, "DD-PBE0": 0.23, "HISS": 0.25}, {"member": "cell 1, site 73", "note": "Its own metals are In2Zn. It starts from a lower form than the first search's, into which it settled.", "r²SCAN": 0.92, "HSE06": 0.91, "DD-PBE0": 0.89, "HISS": 0.83, "HSE06, relaxed": 0.91}, {"member": "cell 2, site 115", "note": "Its own metals are InZn3. It starts from a lower form than the first search's, into which it settled.", "r²SCAN": 0.52, "HSE06": 0.53, "DD-PBE0": 0.52, "HISS": 0.46, "HSE06, relaxed": 0.52}, {"member": "cell 2, site 126", "note": "Its own metals are InZn2.", "r²SCAN": 1.09, "HSE06": 1.15, "DD-PBE0": 1.17, "HISS": 1.22, "HSE06, relaxed": 1.15}, {"member": "cell 3, site 109", "note": "Its own metals are In3Zn.", "r²SCAN": 0.53, "HSE06": 0.51, "DD-PBE0": 0.52, "HISS": 0.52, "HSE06, relaxed": 0.49}, {"member": "cell 3, site 120", "note": "Its own metals are GaZn2.", "r²SCAN": 1.01, "HSE06": 1.09, "DD-PBE0": 1.12, "HISS": 1.21, "HSE06, relaxed": 1.09}, {"member": "cell 4, site 107", "note": "Its own metals are In2Zn.", "r²SCAN": 0.6, "HSE06": 0.55, "DD-PBE0": 0.55, "HISS": 0.59}, {"member": "cell 4, site 136", "note": "Its own metals are InGa. Its defect led to a lower form of the cell.", "r²SCAN": 1.07, "HSE06": 0.98, "DD-PBE0": 0.96, "HISS": 0.89, "HSE06, relaxed": 0.98}, {"member": "cell 5, site 159", "note": "Its own metals are InZn.", "r²SCAN": 1.6, "HSE06": 1.69, "DD-PBE0": 1.67, "HISS": 1.65, "HSE06, relaxed": 1.69}, {"member": "cell 5, site 81", "note": "Its own metals are In2Zn.", "r²SCAN": 1.06, "HSE06": 1.16, "DD-PBE0": 1.18, "HISS": 1.29, "HSE06, relaxed": 1.16}, {"member": "cell 6, site 116", "note": "Its own metals are InZn2.", "r²SCAN": 1.19, "HSE06": 1.17, "DD-PBE0": 1.17, "HISS": 1.15, "HSE06, relaxed": 1.16}, {"member": "cell 6, site 156", "note": "Its own metals are InZn.", "r²SCAN": 1.15, "HSE06": 1.16, "DD-PBE0": 1.17, "HISS": 1.23, "HSE06, relaxed": 1.16}, {"member": "cell 7, site 108", "note": "Its own metals are In2.", "r²SCAN": 0.97, "HSE06": 0.89, "DD-PBE0": 0.88, "HISS": 0.85, "HSE06, relaxed": 0.88}, {"member": "cell 7, site 139", "note": "Its own metals are In2. This hop was found by the search from another site of its cell, which reached the same start.", "r²SCAN": 0.97, "HSE06": 0.89, "DD-PBE0": 0.88, "HISS": 0.85, "HSE06, relaxed": 0.88}, {"member": "cell 8, site 133", "note": "Its own metals are In2Ga.", "r²SCAN": 1.61, "HSE06": 1.71, "DD-PBE0": 1.74, "HISS": 1.86, "HSE06, relaxed": 1.72}, {"member": "cell 8, site 79", "note": "Its own metals are InGa. It starts from a lower form than the first search's, into which it settled.", "r²SCAN": 1.3, "HSE06": 1.29, "DD-PBE0": 1.28, "HISS": 1.29, "HSE06, relaxed": 1.3}], "agreement": {"margin": 0.05, "all methods": {"on_each_member's_sign": {"agree": 16, "disagree": 0}, "on_each_pair's_order": {"agree": 95, "disagree": 5, "too_close_to_tell": 20}}, "HSE06 against r²SCAN": {"on_each_member's_sign": {"agree": 16, "disagree": 0}, "on_each_pair's_order": {"agree": 101, "disagree": 1, "too_close_to_tell": 18}, "mean_difference": 0.0075, "mean_absolute_difference_as_percent_of_the_mean_size": 5.3, "mean_absolute_difference_in_changes_between_members_as_percent_of_their_mean_size": 17.7}, "DD-PBE0 against r²SCAN": {"on_each_member's_sign": {"agree": 16, "disagree": 0}, "on_each_pair's_order": {"agree": 98, "disagree": 1, "too_close_to_tell": 21}, "mean_difference": 0.00875, "mean_absolute_difference_as_percent_of_the_mean_size": 6.2, "mean_absolute_difference_in_changes_between_members_as_percent_of_their_mean_size": 20.9}, "HISS against r²SCAN": {"on_each_member's_sign": {"agree": 16, "disagree": 0}, "on_each_pair's_order": {"agree": 97, "disagree": 5, "too_close_to_tell": 18}, "mean_difference": 0.0219, "mean_absolute_difference_as_percent_of_the_mean_size": 10.3, "mean_absolute_difference_in_changes_between_members_as_percent_of_their_mean_size": 35.1}, "HSE06, relaxed against r²SCAN": {"on_each_member's_sign": {"agree": 14, "disagree": 0}, "on_each_pair's_order": {"agree": 74, "disagree": 1, "too_close_to_tell": 16}, "mean_difference": 0.00714, "mean_absolute_difference_as_percent_of_the_mean_size": 5.3, "mean_absolute_difference_in_changes_between_members_as_percent_of_their_mean_size": 23.9}}}]}